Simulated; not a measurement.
{"formula": "Zr6MoTe2", "space_group": "P-62m", "property": "orbital make-up of the electronic states", "method": {"name": "r²SCAN, with Löwdin's projections of the states", "program": "our DFT code", "known_error": "In our tests on 61 crystals, our DFT code and VASP agreed within 0.05 eV on a centre and 1 point on a share nine times in ten, but another choice of orbitals often changes a share by 10 to 60% of itself, and typically moves a centre by 0.1 eV, or by 0.3 for an early metal's d and 0.7 for a metal's p."}, "notes": ["Our DFT code projects the states on free atoms' orbitals, made orthogonal by Löwdin's method, and our own script averages over energy, so counts and shares are approximate.", "A shell's centre is the mean energy of the middle 80% of its filled states, over all its element's atoms, and its marks are the means around their 10% and 90% points. Its count includes its share of the bonds, so a formally empty shell has one too.", "Energies are from the Fermi level, and states are counted down to −17 eV. A shell may have gaps between its marks, so its centre is a mean and needn't be a level. Weight in a distant band can pull a mark far out, and the centre too.", "Densities of states are of both spins, and are converged to about 5%, except beside narrow peaks and in dips. Those at the Fermi level are averaged over about 0.1 eV, so beside a steep edge they take in its tail.", "The rest of the states lies in shells that aren't named, such as most elements' outer s, or in no orbital, as between the atoms. Most metals' empty p shells aren't projected on, so their neighbours' counts and shares take in part of that weight.", "These states are calculated without spin–orbit coupling, which would split Te 5p."], "caution": "The crystal's structure or ground state is in some doubt; see the notes after the results.", "structure": {"cell": {"a": 7.899, "c": 3.664}, "sites": [["Zr", "3f", 0.4052, 0, 0], ["Zr", "3g", 0.7496, 0, 0.5], ["Mo", "1a", 0, 0, 0], ["Te", "2d", "1/3", "2/3", 0.5]], "relaxed_in": "r²SCAN", "starting_structure": "a calculated one from the Open Quantum Materials Database"}, "values": {"filled_shells": {"Zr 4d": {"electrons_per_atom": 3.2, "centre_eV": -1.88, "lower_mark_eV": -5.0, "upper_mark_eV": -0.4}, "Mo 4d": {"electrons_per_atom": 5.4, "centre_eV": -2.03, "lower_mark_eV": -2.9, "upper_mark_eV": -0.7}, "Te 5s": {"electrons_per_atom": 1.6, "centre_eV": -13.16, "lower_mark_eV": -13.6, "upper_mark_eV": -11.4}, "Te 5p": {"electrons_per_atom": 4.2, "centre_eV": -5.11, "lower_mark_eV": -6.3, "upper_mark_eV": -2.8}}, "states_at_the_fermi_level_per_eV_per_atom": 0.84, "mean_states_per_eV_per_atom_in_ranges_from_the_fermi_level": {"−1.5 to 0 eV": 0.88, "−0.3 to 0 eV": 0.77, "0 to 0.3 eV": 0.86, "0 to 1.5 eV": 0.88}, "shares_at_the_fermi_level_percent": {"Zr 4d": 75, "Mo 4d": 11, "Te 5p": 2, "the rest": 12}, "states_at_the_fermi_level_per_eV_per_atom_of_its_element": {"Zr 4d": 0.95, "Mo 4d": 0.82, "Te 5s": 0.01, "Te 5p": 0.069}}, "ground_state": {"method": "r²SCAN", "program": "our DFT code", "energy_above_hull_meV_per_atom": 41, "magnetic_order": "ferromagnetic", "kind_of_order_is_decided_in_this_method": false}, "notes_on_the_results": {"notes": ["Within 1.5 eV of the Fermi level the density of states, per eV and atom and averaged over about 0.1 eV, is highest (1.48) at the upper end of that range. Within 1.5 eV of the Fermi level it is lowest (0.55) at −0.50 eV.", "The remaining notes are on the crystal's structure and ground state.", "The magnetic order is undecided, since the lowest states are too close to rank with confidence. DFT often gives a metal weak moments that the real one lacks, so this one's may not be real."]}, "run_times": {"this_property": ["Our DFT code, r²SCAN single point with density of states (9 atoms, 250 k-points, 1,800-point k-mesh for the density of states, spin-polarised): 53 s on 16 vCPUs (AMD EPYC)."]}}